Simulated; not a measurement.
{"formula": "CsAgPuS3", "space_group": "Cmcm", "property": "band gap", "method": {"name": "HSE06, without phonons or spin–orbit coupling", "program": "dft", "known_error": "We have no test on such magnets, and in our tests on four magnetic dioxides of actinides HSE06 missed the measured gap by 0.3 eV on average."}, "notes": ["The least direct gap is taken within one spin.", "HSE06's band edges were sought on its k-mesh, at points where the ground state's bands lie at or near their edges, and where its own levels pointed to a narrower gap. So a place that symmetry doesn't fix is usually taken from those bands, and is only rough.", "Spin–orbit coupling, which is left out, splits a partly filled f shell, and may change this gap markedly.", "Coordinates of k are in the reciprocal axes of the conventional cell.", "The remaining notes are on the crystal's structure and ground state.", "A partly filled 5f shell has several states in r²SCAN, and a calculation can end in one that is up to 0.1 eV per atom above the lowest, with another gap and another ranking of the magnetic orders.", "r²SCAN puts the filled 5f levels of plutonium too high and the empty ones too low, so the real gap may be much wider than r²SCAN's.", "r²SCAN+rVV10 can choose the wrong magnetic order, or give one to a crystal that really has none."], "caution": "The crystal's structure or ground state is in some doubt; see the notes after the results.", "values": {"band_gap_eV": 1.34, "gap_type": "indirect", "valence_top_at": "zone-boundary point k = (0, 1, 0)", "conduction_bottom_at": "near k = (0.33, 0, 0)", "least_direct_gap_eV": 1.51, "least_direct_gap_at": "near k = (0.33, 0, 0)", "band_gap_with_spin_orbit_eV": null}, "structure": {"cell": {"a": 4.115, "b": 15.036, "c": 10.478}, "sites": [["Cs", "4c", 0, 0.2589, 0.25], ["Ag", "4c", 0, 0.5454, 0.25], ["Pu", "4a", 0, 0, 0], ["S", "4c", 0, 0.9459, 0.25], ["S", "8f", 0, 0.384, 0.5373]], "relaxed_in": "r²SCAN+rVV10", "starting_structure": "a calculated one from the Alexandria database"}, "ground_state": {"method": "r²SCAN+rVV10", "program": "dft", "energy_above_hull_meV_per_atom": 0, "band_gap_eV": 0.31, "band_gap_with_spin_orbit_eV": 0.27, "magnetic_order": "ferromagnetic", "kind_of_order_is_decided_in_this_method": false}, "notes_on_the_results": {"notes": ["Both edges belong to the majority spin.", "HSE06 with spin–orbit coupling isn't set up here for magnets. The change that the coupling makes in r²SCAN+rVV10 would leave a gap of 1.30 eV, but what it does to this partly filled shell there needn't hold in HSE06.", "The remaining notes are on the crystal's structure and ground state.", "The ground state's moments on plutonium are the spins alone, without the orbital moments that spin–orbit coupling brings. The real moments on plutonium, and their order, may be quite different, or they may vanish.", "The magnetic order is undecided, since the lowest states are too close to rank with confidence."]}, "run_times": {"this_property": ["HSE06 single point with band energies, 2 runs (12 atoms, 24 k-points, bands at 4 k-points, spin-polarised): 9.6 to 16 min each on 16 vCPUs.", "PBEsol+U single point, 3 runs (12 atoms, 10 k-points, spin-polarised): 21 to 66 s each on 4 vCPUs (Intel Xeon), summing to 2.0 min.", "PBEsol+U search for the lowest filling of the orbitals (12 atoms, 10 k-points, spin-polarised, light settings): 4.8 min on 4 vCPUs (Intel Xeon).", "Together these used 7.2 vCPU-hours."]}}